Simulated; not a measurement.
{"formula": "Tl2TeI6", "space_group": "P2_1/c", "property": "relaxed structure and ground state", "method": {"name": "OFR2", "program": "VASP 6.6.1", "in_general": "The crystal is relaxed with density functional theory in VASP, a plane-wave PAW code, using OFR2, a meta-GGA functional that takes the density's Laplacian in place of the orbitals' kinetic energy, with spin. DFT starts from a learned potential's guess (PET-MAD or PET-OMat) where that lies near the starting structure, and from the starting structure too where the guess goes far. A few collinear magnetic orders are tried wherever a moment survives, and the relaxation keeps the starting symmetry unless such an order lowers it. All this is at 0 K, for perfectly ordered crystals, without zero-point energy, spin–orbit coupling, a Hubbard U or long-range dispersion forces. VASP gives the energies, forces and stresses, and our own optimiser moves the atoms and the cell, with the stress corrected for the finite cutoff. In our tests 14 of 17 magnets with up to four atoms gave a result, for 4 to 38 core-hours each, and most larger ones hadn't after three hours on 16 CPUs. Its stress missed its energy's slope by enough to move the volumes of elemental H, Mn and Fe by 4 to 5%, and its forces on Zr were noisy by up to 0.08 eV/Å. Two elements that it doesn't take here converged in it to energies that seem too low by over 0.1 eV per atom, and a compound could do the same.", "caveats": ["Spin–orbit coupling, which is left out, may narrow this gap. In our tests on 202 insulators with thallium, pooled over methods from PBE and r²SCAN to hybrids and G₀W₀, it took 0.15 eV off the gap in the median, and up to 1.0.", "In our tests this functional took one or more elements, which it isn't run on, to energies that seem too low by over 0.1 eV per atom. A compound could do the same."]}, "values": {"volume_Å3_per_atom": 39.63, "density_g_per_cm3": 6.04, "formation_energy_eV_per_atom": -0.397, "band_gap_eV": 1.56, "least_direct_gap_eV": 1.67, "magnetic_order": "none"}, "structure": {"cell": {"a": 7.664, "b": 8.359, "c": 13.439, "beta": 124.05}, "sites": [["Tl", "4e", 0.2873, 0.098, 0.7527], ["Te", "2a", 0, 0, 0], ["I", "4e", 0.1643, 0.0075, 0.257], ["I", "4e", 0.2277, 0.697, 0.0403], ["I", "4e", 0.3618, 0.19, 0.0452]], "relaxed_in": "OFR2", "starting_structure": "a measured one from the Crystallography Open Database", "before_relaxation": {"space_group": "P2_1/c", "cell": {"a": 7.765, "b": 8.174, "c": 13.756, "beta": 124.2}, "sites": [["Tl", "4e", 0.2902, 0.0815, 0.7551], ["Te", "2a", 0, 0, 0], ["I", "4e", 0.1817, 0.0024, 0.2526], ["I", "4e", 0.2366, 0.7084, 0.025], ["I", "4e", 0.3555, 0.1926, 0.0439]]}}, "measured": ["Measured at an unlisted temperature: a = 7.765 Å, b = 8.174 Å, c = 13.756 Å and β = 124.20° (Journal of Alloys and Compounds 367, 115, 2004; COD 1533514). The relaxed volume is 1.2% smaller. In the measured cell, the relaxed fractional coordinates put every atom within 0.28 Å of its measured place."], "notes_on_the_results": {"notes": ["Relaxed Tl₂TeI₆: space group P2_1/c, 18 atoms in the primitive cell, 39.63 Å³ per atom, 6.04 g/cm³", "Neighbours: Tl has 8 I at 3.44 to 3.79 Å [1 more I at 4.37 Å]. Te has 6 I (2 at 2.94 and 4 at 2.95 Å) [TeI₆ octahedron]. I1 has 1 Te at 2.94 Å and 2 Tl at 3.44 and 3.50 Å. I2 has 1 Te at 2.95 Å and 3 Tl (1 at 3.59, 1 at 3.60 and 1 at 3.79 Å). I3 has 1 Te at 2.95 Å and 3 Tl (1 at 3.50, 1 at 3.61 and 1 at 3.72 Å).", "DFT ends in this structure both from the starting structure and from a learned potential's guess.", "Formation energy: −0.397 eV per atom, from hcp Tl (space group P6_3/mmc), trigonal Te (space group P3_121) and solid I₂ (space group Cmce).", "Magnetism: no moments survive from a start with parallel spins.", "Band gap (OFR2): 1.56 eV, indirect, from a point near k = (0, 0.25, 0.17) to the zone-boundary point k = (0.5, 0, 0). The least direct gap is 1.67 eV, at the zone-boundary point k = (0.5, 0, 0). Spin–orbit coupling, which is left out, may narrow this gap. In our tests on 202 insulators with thallium, pooled over methods from PBE and r²SCAN to hybrids and G₀W₀, it took 0.15 eV off the gap in the median, and up to 1.0. Here k is in the reciprocal axes of the conventional cell."]}, "run_times": {"this_calculation": ["VASP, OFR2 single point, 2 runs (18 atoms, 8 k-points, spin-polarised, light settings): 3.9 to 5.8 min each on 16 vCPUs (AMD EPYC).", "The learned potential PET-OMat, finite-difference Hessian to precondition DFT's relaxation, 4 runs (18 atoms): 9 to 13 s each on 4 vCPUs (AMD EPYC), summing to 42 s.", "VASP, OFR2 relaxation, 4 runs (18 atoms): from 13 min (4 k-points, 6 steps) to 54 min (8 k-points, 5 steps) on 16 vCPUs (AMD EPYC), summing to 1.8 h.", "VASP, OFR2 single point with band energies (18 atoms, 18 k-points, bands at 108 k-points): 19 min on 16 vCPUs (AMD EPYC).", "Together these used 36 vCPU-hours."]}}